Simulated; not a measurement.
{"formula": "NbV2Mn3", "space_group": "P4/mmm", "property": "orbital make-up of the electronic states", "method": {"name": "r²SCAN, with Löwdin's projections of the states", "program": "our DFT code", "known_error": "In our tests on 61 crystals, our DFT code and VASP agreed within 0.05 eV on a centre and 1 point on a share nine times in ten, but another choice of orbitals often changes a share by 10 to 60% of itself, and typically moves a centre by 0.1 eV, or by 0.3 for an early metal's d and 0.7 for a metal's p."}, "notes": ["Our DFT code projects the states on free atoms' orbitals, made orthogonal by Löwdin's method, and our own script averages over energy, so counts and shares are approximate.", "A shell's centre is the mean energy of the middle 80% of its filled states, over all its element's atoms, and its marks are the means around their 10% and 90% points. Its count includes its share of the bonds, so a formally empty shell has one too.", "Energies are from the Fermi level, and states are counted down to −12 eV, or −17 for Nb 4d and V 3d. A shell may have gaps between its marks, so its centre is a mean and needn't be a level. Weight in a distant band can pull a mark far out, and the centre too.", "Densities of states are of both spins, and are converged to about 5%, except beside narrow peaks and in dips. Those at the Fermi level are averaged over about 0.1 eV, so beside a steep edge they take in its tail.", "The rest of the states lies in shells that aren't named, such as most elements' outer s, or in no orbital, as between the atoms. Most metals' empty p shells aren't projected on, so their neighbours' counts and shares take in part of that weight.", "The remaining notes are on the crystal's structure and ground state.", "r²SCAN can give a metal moments that are too large, or that the real one lacks, and can choose the wrong order.", "r²SCAN's large moments on V made several metals' volumes over 5% too large in our tests."], "structure": {"cell": {"a": 2.952, "c": 9.713}, "sites": [["Nb", "1a", 0, 0, 0], ["V", "2g", 0, 0, 0.3439], ["Mn", "1d", 0.5, 0.5, 0.5], ["Mn", "2h", 0.5, 0.5, 0.1953]], "relaxed_in": "r²SCAN", "starting_structure": "a calculated one from the Alexandria database"}, "values": {"filled_shells": {"Nb 4d": {"electrons_per_atom": 4.5, "centre_eV": -1.98, "lower_mark_eV": -3.9, "upper_mark_eV": -0.6}, "V 3d": {"electrons_per_atom": 3.9, "centre_eV": -1.93, "lower_mark_eV": -3.7, "upper_mark_eV": -0.6}, "Mn 3d": {"electrons_per_atom": 5.8, "centre_eV": -2.47, "lower_mark_eV": -3.8, "upper_mark_eV": -1.0}}, "states_at_the_fermi_level_per_eV_per_atom": 0.45, "mean_states_per_eV_per_atom_in_ranges_from_the_fermi_level": {"−1.5 to 0 eV": 1.07, "−0.3 to 0 eV": 0.49, "0 to 0.3 eV": 0.39, "0 to 1.5 eV": 0.8}, "shares_at_the_fermi_level_percent": {"Mn 3d": 31, "V 3d": 28, "Nb 4d": 18, "the rest": 23}, "states_at_the_fermi_level_per_eV_per_atom_of_its_element": {"Nb 4d": 0.47, "V 3d": 0.38, "Mn 3d": 0.28}}, "ground_state": {"method": "r²SCAN", "program": "our DFT code", "energy_above_hull_meV_per_atom": 14, "magnetic_order": "antiferromagnetic"}, "notes_on_the_results": {"notes": ["Within 1.5 eV of the Fermi level the density of states, per eV and atom and averaged over about 0.1 eV, is highest (1.73) at −1.00 eV. Within 1.5 eV of the Fermi level it is lowest (0.36) at +0.15 eV."]}, "run_times": {"this_property": ["Our DFT code, r²SCAN single point with density of states (12 atoms, 432 k-points, 1,936-point k-mesh for the density of states, spin-polarised): 37 s on 16 vCPUs (AMD EPYC)."]}}